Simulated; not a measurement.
{"material": "LaAl₀.₂₅Sc₀.₇₅O₃/PbSnO₃ on PbSnO₃(001)", "family": "junctions of perovskite oxides", "design": {"substrate": "PbSnO3", "face": "001", "first": "LaAl0.25Sc0.75O3", "second": "PbSnO3"}, "junction": "LaAl₀.₂₅Sc₀.₇₅O₃/PbSnO₃ on PbSnO₃(001)", "structure": "perovskite", "substrate": "PbSnO₃", "face": "(001)", "method": {"program": "dft", "version": "0.2.0 for most permittivities and relaxations of superlattices", "settings": "PAW at 520 eV. Each layer is relaxed in r²SCAN as a strained bulk crystal. Its band edges are those of a dielectric-dependent hybrid, which is PBE0 with its share of exact exchange set once to the inverse of the layer's electronic permittivity in r²SCAN. r²SCAN adds the shifts from a finer k-mesh and from spin–orbit coupling. The potentials at the atoms of an r²SCAN superlattice line up the two layers, whose middles are held while the interfaces relax, and the barriers are the mean of its two interfaces'."}, "check_against_measurements": {"summary": "The barrier for holes was compared with five measured junctions (Schafranek et al., 2011; Treske et al., 2015; Baniecki et al., 2017; Kim et al., 2019; Hoffmann et al., 2026), which are too few for a verdict. Two of the five are photoemission values that their authors think 0.3 and 0.4 eV too small, and two more junctions were left out since laboratories disagree. Its mean error was 0.58 eV in a value, more than the measured values' mean size of 0.34 eV, and 0.43 eV in a change between two junctions, which beats predicting no change (0.73 eV) only through one of the five. Two barriers calculated as 1.1 eV were measured as 0.16 and 0.30 eV, and one calculated as −0.54 eV as 0.15 eV. HSE06, which hadn't been chosen beforehand, did better on the same five, with 0.37 eV in a value and 0.16 eV in a change. The barrier for electrons did worse than predicting no change, with a mean error of 1.2 eV on six junctions, whose values were derived from valence offsets and gaps, or from tunnelling fits that their authors call underestimates (Kim et al., 2017 and 2019; Cho et al., 2021). Alloys and the gaps are unchecked.", "properties": {"barrier for holes": {"bar": "missed, with too few cases, an error in a change of 0.43 eV, against a bar of 0.35 and 0.73 for predicting no change, and an error in a value of 0.58 eV, against a bar of 0.17", "least_change_taken_as_resolved": "0.75 eV"}}, "failed": {"barrier for electrons": "an error in a change of 0.83 eV, against a bar of 0.13 and 0.27 for predicting no change"}}, "warnings": "An alloy is one small ordered cell, the interfaces are undoped, and the atoms don't vibrate. Whether a layer could be grown, or would relax its strain, separate or take another structure, is untested. Each bulk layer keeps a centre of inversion, so a ferroelectric is calculated unpolarised. The superlattice's free planes can polarise. In five junctions with a titanate, barring their moves in the plane changed the r²SCAN line-up by up to 0.05 eV. Relaxed in the DFT code's r²SCAN, eleven alloys' lattice constants lay from 0.1% below to 0.8% above the interpolated ones, so an alloy's strains can be out by that much. Two B cations in equal amounts are in rock-salt order, whose gap may be far from a random alloy's. The layers share an AO plane at one interface and a BO₂ plane at the other, and the barriers are the mean of the two. Those planes leave no charge even where the cations' valences differ, so any electron gas is left out.", "definitions": "The barrier for electrons is the second layer's conduction edge less the first's, and that for holes is the first's valence edge less the second's. Of the four methods, the last is the result, and the only one that the check against measurements speaks of. The substrate only sets the lattice in the plane. Strain is positive under tension, against a lattice that in an alloy is interpolated linearly between calculated ones.", "barriers_from_the_first_layer_into_the_second_eV": {"r²SCAN": {"electrons": -1.959, "holes": -0.296}, "HSE06": {"electrons": -2.447, "holes": -0.45}, "dielectric-dependent hybrid": {"electrons": -2.55, "holes": -0.639}, "that hybrid with spin–orbit coupling": {"electrons": -2.591, "holes": -0.615}}, "calculated_alignment": "straddling (type I)", "layers": [{"material": "LaAl₀.₂₅Sc₀.₇₅O₃", "is_an_ordered_model_of_an_alloy": true, "strains_along_the_cell_vectors_in_the_plane_percent": [2.11, 2.11], "principal_strains_in_the_plane_percent": [2.11, 2.11], "strain_along_the_growth_percent": -1.38, "mean_bonds_A": {"Al–O": 1.977, "Sc–O": 2.108}, "mean_B_O_B_angles_degrees": {"in the plane": 153.1, "across the plane": 149.6}, "electronic_permittivity_r2scan": 4.57, "share_of_exact_exchange": 0.219, "orbitals_of_the_edges_r2scan": {"valence": {"O 2p": 0.976, "La 5p": 0.008, "La 5d": 0.007}, "conduction": {"O 2p": 0.03, "Sc 3d": 0.551, "La 5d": 0.12, "La 4f": 0.297}}, "gap_eV": {"r²SCAN": 4.446, "HSE06": 5.775, "dielectric-dependent hybrid": 6.21, "that hybrid with spin–orbit coupling": 6.208}, "structure_before_relaxing_A": {"symbols": ["O", "O", "O", "O", "O", "O", "O", "O", "O", "O", "O", "O", "Al", "Sc", "Sc", "Sc", "La", "La", "La", "La"], "cell": [[5.759, 0.0, 0.0], [0.0, 5.759, 0.0], [0.0, 0.0, 7.877689]], "positions": [[1.295775, 1.583725, -0.196922], [4.175275, 1.295775, 0.196922], [1.583725, 4.463225, -0.196922], [4.463225, 4.175275, 0.196922], [0.28798, 0.0, 1.969422], [2.59152, 2.8795, 1.969422], [1.295775, 1.583725, 4.135766], [4.175275, 1.295775, 3.741923], [1.583725, 4.463225, 4.135766], [4.463225, 4.175275, 3.741923], [-0.28798, 0.0, 5.908266], [3.16748, 2.8795, 5.908266], [0.0, 0.0, 0.0], [2.8795, 2.8795, 0.0], [0.0, 0.0, 3.938844], [2.8795, 2.8795, 3.938844], [2.8795, 0.0, 1.969422], [0.0, 2.8795, 1.969422], [2.8795, 0.0, 5.908266], [0.0, 2.8795, 5.908266]]}, "structure_after_relaxing_A": {"symbols": ["O", "O", "O", "O", "O", "O", "O", "O", "O", "O", "O", "O", "Al", "Sc", "Sc", "Sc", "La", "La", "La", "La"], "cell": [[5.759, 0.0, 0.0], [0.0, 5.759, 0.0], [0.001686, -0.022415, 7.866833]], "positions": [[1.218508, 1.542828, 7.518385], [4.216093, 1.208326, 0.357437], [1.544593, 4.52826, 7.509396], [4.542179, 4.193757, 0.348448], [0.49165, 0.124481, 1.859044], [2.347359, 3.041626, 1.956974], [1.154566, 1.714612, 4.28525], [4.038962, 1.135468, 3.551269], [1.721724, 4.601118, 4.315564], [4.606121, 4.021974, 3.581583], [5.269037, -0.146895, 6.007789], [3.413327, 2.694959, 5.909859], [0.0, -0.0, 0.0], [2.8795, 2.8795, 0.0], [0.000843, -0.011207, 3.933417], [2.880343, 2.868293, 3.933417], [2.913371, -0.204443, 1.922799], [-0.031723, 2.645883, 1.924033], [2.847316, 0.182028, 5.944034], [0.033409, 3.090702, 5.9428]]}}, {"material": "PbSnO₃", "is_an_ordered_model_of_an_alloy": false, "strains_along_the_cell_vectors_in_the_plane_percent": [0.0, 0.0], "principal_strains_in_the_plane_percent": [0.0, 0.0], "strain_along_the_growth_percent": -0.24, "mean_bonds_A": {"Sn–O": 2.066}, "mean_B_O_B_angles_degrees": {"in the plane": 160.4, "across the plane": 159.3}, "electronic_permittivity_r2scan": 5.58, "share_of_exact_exchange": 0.179, "orbitals_of_the_edges_r2scan": {"valence": {"O 2p": 0.794, "Pb 6s": 0.194, "Pb 6p": 0.005}, "conduction": {"O 2s": 0.125, "O 2p": 0.263, "Sn 5s": 0.56, "Pb 6s": 0.045, "Pb 6p": 0.006}}, "gap_eV": {"r²SCAN": 2.191, "HSE06": 2.878, "dielectric-dependent hybrid": 3.022, "that hybrid with spin–orbit coupling": 3.003}, "structure_before_relaxing_A": {"symbols": ["O", "O", "O", "O", "O", "O", "O", "O", "O", "O", "O", "O", "Sn", "Sn", "Sn", "Sn", "Pb", "Pb", "Pb", "Pb"], "cell": [[5.759, 0.0, 0.0], [0.0, 5.759, 0.0], [0.0, 0.0, 8.144]], "positions": [[1.295775, 1.583725, -0.203611], [4.175275, 1.295775, 0.203611], [1.583725, 4.463225, -0.203611], [4.463225, 4.175275, 0.203611], [0.287934, 0.0, 2.036], [2.591566, 2.8795, 2.036], [1.295775, 1.583725, 4.275611], [4.175275, 1.295775, 3.868389], [1.583725, 4.463225, 4.275611], [4.463225, 4.175275, 3.868389], [-0.287934, 0.0, 6.108], [3.167434, 2.8795, 6.108], [0.0, 0.0, 0.0], [2.8795, 2.8795, 0.0], [0.0, 0.0, 4.072], [2.8795, 2.8795, 4.072], [2.8795, 0.0, 2.036], [0.0, 2.8795, 2.036], [2.8795, 0.0, 6.108], [0.0, 2.8795, 6.108]]}, "structure_after_relaxing_A": {"symbols": ["O", "O", "O", "O", "O", "O", "O", "O", "O", "O", "O", "O", "Sn", "Sn", "Sn", "Sn", "Pb", "Pb", "Pb", "Pb"], "cell": [[5.759, 0.0, 0.0], [0.0, 5.759, 0.0], [0.0, 0.0, 8.124748]], "positions": [[1.300225, 1.57681, 7.831419], [4.179725, 1.30269, 0.293329], [1.579275, 4.45631, 7.831419], [4.458775, 4.18219, 0.293329], [0.369822, 0.029134, 2.031187], [2.509678, 2.908634, 2.031187], [1.300225, 1.57681, 4.355703], [4.179725, 1.30269, 3.769045], [1.579275, 4.45631, 4.355703], [4.458775, 4.18219, 3.769045], [5.389178, -0.029134, 6.093561], [3.249322, 2.850366, 6.093561], [0.0, -0.0, 0.0], [2.8795, 2.8795, 0.0], [0.0, -0.0, 4.062374], [2.8795, 2.8795, 4.062374], [2.92934, -0.06949, 2.031187], [-0.04984, 2.81001, 2.031187], [2.82966, 0.06949, 6.093561], [0.04984, 2.94899, 6.093561]]}}], "superlattice": {"thicknesses_A": {"LaAl₀.₂₅Sc₀.₇₅O₃": 21.6, "PbSnO₃": 26.4}, "atoms_held": [1, 3, 6, 8, 11, 14, 17, 20, 23, 26, 29, 31, 34, 36, 39, 42, 45, 48, 51, 53, 56, 59, 63, 66, 70, 73, 76, 79, 82, 85, 89, 92, 95, 98, 102, 105, 108, 111, 115, 118], "structure_before_relaxing_A": {"symbols": ["O", "O", "O", "O", "O", "O", "O", "O", "O", "O", "O", "O", "O", "O", "O", "O", "O", "O", "O", "O", "O", "O", "O", "O", "O", "O", "O", "O", "O", "O", "O", "O", "O", "Al", "Al", "Al", "Sc", "Sc", "Sc", "Sc", "Sc", "Sc", "Sc", "Sc", "La", "La", "La", "La", "La", "La", "La", "La", "La", "La", "La", "O", "O", "O", "O", "O", "O", "O", "O", "O", "O", "O", "O", "O", "O", "O", "O", "O", "O", "O", "O", "O", "O", "O", "O", "O", "O", "O", "O", "O", "O", "O", "O", "O", "O", "O", "O", "O", "O", "O", "Sn", "Sn", "Sn", "Sn", "Sn", "Sn", "Sn", "Sn", "Sn", "Sn", "Sn", "Sn", "Sn", "Pb", "Pb", "Pb", "Pb", "Pb", "Pb", "Pb", "Pb", "Pb", "Pb", "Pb", "Pb", "Pb"], "cell": [[5.759, 0.0, 0.0], [0.0, 5.759, 0.0], [0.004636, -0.061641, 48.039222]], "positions": [[1.221458, 1.503602, 47.690774], [1.218508, 1.542828, 7.518385], [1.220194, 1.520413, 15.385218], [4.217779, 1.185911, 8.22427], [4.219465, 1.163496, 16.091103], [1.547543, 4.489034, 47.681785], [1.544593, 4.52826, 7.509396], [1.546279, 4.505845, 15.376229], [4.543865, 4.171342, 8.215281], [4.545551, 4.148927, 16.082114], [0.49165, 0.124481, 1.859044], [0.493336, 0.102066, 9.725877], [0.495022, 0.079651, 17.59271], [2.347359, 3.041626, 1.956974], [2.349045, 3.019211, 9.823807], [2.350731, 2.996796, 17.69064], [1.154566, 1.714612, 4.28525], [1.156252, 1.692197, 12.152083], [1.157938, 1.669782, 20.018916], [4.038962, 1.135468, 3.551269], [4.040648, 1.113053, 11.418102], [4.042334, 1.090638, 19.284935], [1.721724, 4.601118, 4.315564], [1.72341, 4.578703, 12.182397], [1.725096, 4.556288, 20.04923], [4.606121, 4.021974, 3.581583], [4.607807, 3.999559, 11.448416], [4.609493, 3.977144, 19.315249], [5.269037, 5.612105, 6.007789], [5.270723, 5.58969, 13.874622], [3.413327, 2.694959, 5.909859], [3.415013, 2.672544, 13.776692], [3.416699, 2.650129, 21.643525], [-0.0, -0.0, -0.0], [0.001686, 5.736585, 7.866833], [0.003372, 5.71417, 15.733666], [2.881186, 2.857085, 7.866833], [2.882872, 2.83467, 15.733666], [0.000843, 5.747793, 3.933417], [0.002529, 5.725378, 11.80025], [0.004215, 5.702963, 19.667083], [2.880343, 2.868293, 3.933417], [2.882029, 2.845878, 11.80025], [2.883715, 2.823463, 19.667083], [2.913371, 5.554557, 1.922799], [2.915057, 5.532142, 9.789632], [2.916743, 5.509727, 17.656465], [5.727277, 2.645883, 1.924033], [5.728963, 2.623468, 9.790866], [5.730649, 2.601053, 17.657699], [2.847316, 0.182028, 5.944034], [2.849002, 0.159613, 13.810867], [0.033409, 3.090702, 5.9428], [0.035095, 3.068287, 13.809633], [0.036781, 3.045872, 21.676466], [1.304862, 1.515169, 23.371649], [1.304862, 1.515169, 31.496397], [1.304862, 1.515169, 39.621145], [4.184362, 1.241049, 23.958307], [4.184362, 1.241049, 32.083055], [4.184362, 1.241049, 40.207803], [4.179725, 1.30269, 0.293329], [1.583911, 4.394669, 23.371649], [1.583911, 4.394669, 31.496397], [1.583911, 4.394669, 39.621145], [4.463412, 4.120549, 23.958307], [4.463412, 4.120549, 32.083055], [4.463412, 4.120549, 40.207803], [4.458775, 4.18219, 0.293329], [0.374458, -0.032507, 25.696165], [0.374459, -0.032507, 33.820913], [0.374459, -0.032507, 41.945661], [2.514314, 2.846993, 25.696165], [2.514314, 2.846993, 33.820913], [2.514314, 2.846993, 41.945661], [1.304862, 1.515169, 28.020681], [1.304862, 1.515169, 36.145429], [1.304862, 1.515169, 44.270177], [4.184362, 1.241049, 27.434023], [4.184362, 1.241049, 35.558771], [4.184362, 1.241049, 43.683519], [1.583911, 4.394669, 28.020681], [1.583911, 4.394669, 36.145429], [1.583911, 4.394669, 44.270177], [4.463412, 4.120549, 27.434023], [4.463412, 4.120549, 35.558771], [4.463412, 4.120549, 43.683519], [5.393814, 5.668225, 21.633791], [5.393814, 5.668225, 29.758539], [5.393814, 5.668225, 37.883287], [5.393814, 5.668225, 46.008035], [3.253959, 2.788725, 29.758539], [3.253958, 2.788725, 37.883287], [3.253958, 2.788725, 46.008035], [0.004637, 5.697359, 23.664978], [0.004637, 5.697359, 31.789726], [0.004637, 5.697359, 39.914474], [2.884137, 2.817859, 23.664978], [2.884136, 2.817859, 31.789726], [2.884137, 2.817859, 39.914474], [2.8795, 2.8795, 0.0], [0.004637, 5.697359, 27.727352], [0.004637, 5.697359, 35.8521], [0.004637, 5.697359, 43.976848], [2.884137, 2.817859, 27.727352], [2.884137, 2.817859, 35.8521], [2.884136, 2.817859, 43.976848], [2.933976, 5.627869, 25.696165], [2.933976, 5.627869, 33.820913], [2.933976, 5.627869, 41.945661], [5.713797, 2.748369, 25.696165], [5.713797, 2.748369, 33.820913], [5.713796, 2.748369, 41.945661], [2.834296, 0.007849, 21.633791], [2.834296, 0.007849, 29.758539], [2.834296, 0.007849, 37.883287], [2.834296, 0.007849, 46.008035], [0.054477, 2.887349, 29.758539], [0.054477, 2.887349, 37.883287], [0.054477, 2.887349, 46.008035]]}, "structure_after_relaxing_A": {"symbols": ["O", "O", "O", "O", "O", "O", "O", "O", "O", "O", "O", "O", "O", "O", "O", "O", "O", "O", "O", "O", "O", "O", "O", "O", "O", "O", "O", "O", "O", "O", "O", "O", "O", "Al", "Al", "Al", "Sc", "Sc", "Sc", "Sc", "Sc", "Sc", "Sc", "Sc", "La", "La", "La", "La", "La", "La", "La", "La", "La", "La", "La", "O", "O", "O", "O", "O", "O", "O", "O", "O", "O", "O", "O", "O", "O", "O", "O", "O", "O", "O", "O", "O", "O", "O", "O", "O", "O", "O", "O", "O", "O", "O", "O", "O", "O", "O", "O", "O", "O", "O", "Sn", "Sn", "Sn", "Sn", "Sn", "Sn", "Sn", "Sn", "Sn", "Sn", "Sn", "Sn", "Sn", "Pb", "Pb", "Pb", "Pb", "Pb", "Pb", "Pb", "Pb", "Pb", "Pb", "Pb", "Pb", "Pb"], "cell": [[5.759, 0.0, 0.0], [0.0, 5.759, 0.0], [0.004636, -0.061641, 48.039222]], "positions": [[1.334552, 1.425364, 47.826329], [1.218508, 1.542828, 7.518385], [1.218574, 1.520235, 15.376628], [4.217779, 1.185911, 8.22427], [4.217865, 1.163998, 16.0767], [1.500485, 4.387826, 47.808958], [1.544593, 4.52826, 7.509396], [1.543135, 4.50253, 15.374877], [4.543865, 4.171342, 8.215281], [4.535732, 4.156212, 16.074748], [0.411803, 0.092743, 1.84479], [0.493336, 0.102066, 9.725877], [0.487357, 0.073994, 17.569891], [2.43297, 2.989053, 1.913989], [2.349045, 3.019211, 9.823807], [2.369786, 2.9848, 17.687108], [1.133102, 1.740496, 4.228263], [1.156252, 1.692197, 12.152083], [1.0801, 1.734366, 19.929729], [3.998956, 1.104448, 3.562826], [4.040648, 1.113053, 11.418102], [4.060264, 1.132443, 19.238949], [1.744739, 4.620813, 4.251603], [1.72341, 4.578703, 12.182397], [1.676008, 4.521206, 19.942361], [4.64729, 3.981205, 3.608582], [4.607807, 3.999559, 11.448416], [4.588115, 3.988289, 19.329686], [5.276166, 5.613538, 5.998125], [5.270723, 5.58969, 13.874622], [3.399893, 2.694903, 5.898535], [3.415013, 2.672544, 13.776692], [3.362874, 2.832188, 21.717455], [0.028718, -0.01572, -0.044637], [0.001686, 5.736585, 7.866833], [-0.003373, 5.72165, 15.723463], [2.881186, 2.857085, 7.866833], [2.883072, 2.82899, 15.731421], [-0.017306, 5.756815, 3.911211], [0.002529, 5.725378, 11.80025], [0.002251, 5.718385, 19.609337], [2.897557, 2.879228, 3.924771], [2.882029, 2.845878, 11.80025], [2.867488, 2.793355, 19.66848], [2.86076, 5.628421, 1.868611], [2.915057, 5.532142, 9.789632], [2.910442, 5.499265, 17.646441], [5.745291, 2.701597, 1.893944], [5.728963, 2.623468, 9.790866], [5.729104, 2.62221, 17.651495], [2.847769, 0.183081, 5.928356], [2.849002, 0.159613, 13.810867], [0.032214, 3.093705, 5.929427], [0.035095, 3.068287, 13.809633], [0.023987, 3.048263, 21.589813], [1.223934, 1.607186, 23.330146], [1.304862, 1.515169, 31.496397], [1.287105, 1.528572, 39.639018], [4.182981, 1.256268, 24.0422], [4.184362, 1.241049, 32.083055], [4.159222, 1.216812, 40.210607], [4.281539, 1.338657, 0.338434], [1.544813, 4.372214, 23.314999], [1.583911, 4.394669, 31.496397], [1.599106, 4.409039, 39.642292], [4.499119, 4.099345, 23.992065], [4.463412, 4.120549, 32.083055], [4.484103, 4.095112, 40.209958], [4.428278, 4.278723, 0.346348], [0.399918, -0.025838, 25.710618], [0.374459, -0.032507, 33.820913], [0.35813, -0.025307, 41.987376], [2.500967, 2.838452, 25.713672], [2.514314, 2.846993, 33.820913], [2.5158, 2.823926, 41.958875], [1.334298, 1.492887, 28.054091], [1.304862, 1.515169, 36.145429], [1.291722, 1.526904, 44.300982], [4.199406, 1.263859, 27.43915], [4.184362, 1.241049, 35.558771], [4.15949, 1.217626, 43.734253], [1.558485, 4.376245, 28.044811], [1.583911, 4.394669, 36.145429], [1.58473, 4.395574, 44.301295], [4.428614, 4.163805, 27.43369], [4.463412, 4.120549, 35.558771], [4.472901, 4.105966, 43.727542], [5.375681, 5.559934, 21.696901], [5.392838, 5.678507, 29.764298], [5.393814, 5.668225, 37.883287], [5.43946, 5.633927, 46.121682], [3.25862, 2.790274, 29.764217], [3.253958, 2.788725, 37.883287], [3.263947, 2.849385, 45.998958], [1.7e-05, 5.732673, 23.694329], [0.004637, 5.697359, 31.789726], [0.001896, 5.694911, 39.937869], [2.880315, 2.824011, 23.697207], [2.884136, 2.817859, 31.789726], [2.885526, 2.817542, 39.920872], [2.883976, 2.864836, -0.069646], [0.011185, 5.705442, 27.739978], [0.004637, 5.697359, 35.8521], [-0.010436, 5.701007, 44.062761], [2.879336, 2.826588, 27.740762], [2.884137, 2.817859, 35.8521], [2.880305, 2.811365, 43.983269], [2.962465, 5.655773, 25.746181], [2.933976, 5.627869, 33.820913], [2.920806, 5.64323, 41.974583], [5.700994, 2.777159, 25.707237], [5.713797, 2.748369, 33.820913], [5.722037, 2.743954, 41.977733], [2.835412, -0.007937, 21.575649], [2.834575, 0.010222, 29.768822], [2.834296, 0.007849, 37.883287], [2.818316, -0.053315, 46.053422], [0.059644, 2.882745, 29.772984], [0.054477, 2.887349, 37.883287], [0.062524, 2.922685, 46.057631]]}}, "run_times": ["r²SCAN relaxation of a strained layer in the DFT code, 4 runs (20 atoms): 55 to 88 s each on 16 vCPUs (AMD EPYC, Intel Xeon).", "r²SCAN bands and permittivity of a strained layer in the DFT code, 2 runs (20 atoms): 135 to 165 s each on 16 vCPUs (AMD EPYC).", "r²SCAN, HSE06, dielectric-dependent hybrid and spin–orbit levels of a strained layer in the DFT code, 2 runs (20 atoms): 162 to 375 s each on 16 vCPUs (AMD EPYC, Intel Xeon).", "r²SCAN relaxation of the superlattice (120 atoms): 457 s on 16 vCPUs (Intel Xeon)."]}